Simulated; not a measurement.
{"formula": "C2H6O6Zn", "space_group": "P2_1/c", "property": "band gap under pressure", "method": {"name": "r²SCAN+rVV10, from cells of slightly less and more volume with the shape and atoms relaxed, at 0 K", "program": "dft", "known_error": "In our tests of r²SCAN on nine mostly stiff crystals without moments, the gap's dE/d ln V was on average 1.0 eV from the measured one and its dE/dP 7 meV per GPa, though a soft crystal's error per GPa can be many times that."}, "notes": ["The remaining notes are on the crystal's structure and ground state.", "The gap in r²SCAN+rVV10 is typically 20 to 30% too narrow, by our tests."], "caution": "Some of these results are doubtful; see the notes after them.", "structure": {"cell": {"a": 8.564, "b": 6.955, "c": 9.286, "beta": 98.19}, "sites": [["Zn", "2a", 0, 0, 0], ["Zn", "2d", 0.5, 0, 0.5], ["H", "4e", 0.0356, 0.1543, 0.2719], ["H", "4e", 0.2044, 0.1027, 0.2316], ["H", "4e", 0.172, 0.0408, 0.6197], ["H", "4e", 0.2589, 0.6181, 0.4469], ["H", "4e", 0.2884, 0.1026, 0.9809], ["H", "4e", 0.4061, 0.7394, 0.7426], ["C", "4e", 0.1717, 0.6026, 0.07], ["C", "4e", 0.4771, 0.2043, 0.2135], ["O", "4e", 0.0615, 0.7152, 0.0886], ["O", "4e", 0.0949, 0.1296, 0.1901], ["O", "4e", 0.2173, 0.0122, 0.9225], ["O", "4e", 0.2827, 0.645, -0.0011], ["O", "4e", 0.4088, 0.406, 0.7914], ["O", "4e", 0.4181, 0.2449, 0.5871]], "relaxed_in": "r²SCAN+rVV10", "starting_structure": "a measured one from the Crystallography Open Database"}, "values": {"gap_slope_with_pressure_meV_per_GPa": -5.1, "gap_slope_with_log_volume_eV": 0.16, "least_direct_gap_slope_with_log_volume_eV": null, "hydrostatic_bulk_modulus_GPa": 30.8}, "ground_state": {"method": "r²SCAN+rVV10", "program": "dft", "energy_above_hull_meV_per_atom": 83, "band_gap_eV": 4.95, "magnetic_order": "none"}, "notes_on_the_results": {"notes": ["With 2% less and more volume (steps of 0.02 in ln V), and the shape and atoms relaxed, the pressure changes by +0.63 and −0.60 GPa, which is a bulk modulus of 30.8 GPa. Each 1% of volume changes a by 0.24%, b by 0.50% and c by 0.22%, and the angles too.", "The r²SCAN+rVV10 gap changes by −4 meV when squeezed and by +2 meV when stretched, so dE/d ln V is 0.16 eV and dE/dP is −5.1 meV per GPa.", "The least direct gap changes by +37 meV when squeezed and by −24 meV when stretched. Those make no single slope. The squeezed side alone gives a dE/d ln V of −1.84 eV and the stretched side −1.22, and neither counts as a result.", "A slope of under 1 eV in the volume is within the method's error, so even its sign is unsure."]}, "run_times": {"this_property": ["r²SCAN+rVV10 relaxation in a fixed cell, 9 runs (60 atoms, 72 k-points): from 29 s (4 steps) to 78 s (7 steps) on 16 vCPUs, summing to 7.5 min.", "r²SCAN+rVV10 single point with band energies, 3 runs (60 atoms): from 12 s (16 k-points, bands at 35 k-points) to 16 s (16 k-points, bands at 39 k-points) on 16 vCPUs (AMD EPYC), summing to 42 s.", "Together these used 2.2 vCPU-hours."]}}